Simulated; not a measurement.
{"formula": "Ag2MgSnSe4", "space_group": "I-4", "property": "point defect", "of": {"defect": "Se vacancy"}, "method": {"name": "DD-RSH-CAM supercell at one k-point, with the atoms held where r²SCAN+rVV10 left them after a search in PBEsol, and corrected for its size", "program": "VASP 6.6.1, with our DFT code for the band gap and the permittivities, and pydefect 0.10.1 for the correction", "known_error": "Seven anion vacancies' levels were 0.2 eV from measured ones on average."}, "notes": ["Only the nearest neighbours are listed, so longer bonds may be left out.", "The remaining notes are on the crystal's structure and ground state.", "r²SCAN+rVV10 puts Cu's and Ag's filled d levels too high, so such a compound's gap is typically 0.6 to 1.1 eV too narrow, and can close."], "caution": "Some of these results are doubtful; see the notes after them.", "values": {"host_band_gap_eV": 1.76, "stable_charges": [2, 1, 0], "further_charges_may_be_stable": true, "transition_levels": [{"charges": "+2/+1", "above_valence_band_eV": 0.48, "below_conduction_band_eV": 1.28}, {"charges": "+1/0", "above_valence_band_eV": 0.56, "below_conduction_band_eV": 1.21}]}, "structure": {"cell": {"a": 6.075, "c": 11.688}, "sites": [["Ag", "2a", 0, 0, 0], ["Ag", "2c", 0, 0.5, 0.25], ["Mg", "2b", 0, 0, 0.5], ["Sn", "2d", 0, 0.5, 0.75], ["Se", "8g", 0.2378, 0.2527, 0.6245]], "relaxed_in": "r²SCAN+rVV10", "starting_structure": "a calculated one from the Alexandria database"}, "ground_state": {"method": "r²SCAN+rVV10", "program": "our DFT code", "energy_above_hull_meV_per_atom": 19, "magnetic_order": "none"}, "notes_on_the_results": {"notes": ["Charges from +2 to 0 were calculated, in a supercell of 48 atoms whose images lie 11.2 Å apart. There, at one mean-value k-point, away from Γ, VASP relaxed seven defect structures with PBEsol, and then, with r²SCAN+rVV10, the best at each charge that the defect held. A relaxation stops, often at its first step in the second functional, once it is predicted to gain under 4 meV more in the first or 8 meV in the second, and that gain is counted. One that runs out of steps may have up to 50 meV left. The size correction (after Kumagai and Oba) uses a static permittivity taken as 9.8. In our DFT code's perturbation theory with r²SCAN a polar vibration is too near zero in frequency to fix the permittivity, and that vibration is taken as real and very soft.", "VASP then ran DD-RSH-CAM on three of the defect's structures and on the perfect cell, with the atoms held. Those are the states that were stable in r²SCAN or might become so, and the hybrid hasn't tested any other charge. The valence-band top is the perfect cell's highest level, moved by r²SCAN's step from its k-point to the true top, and the gap of 1.8 eV is DD-RSH-CAM's by our DFT code. These values leave out spin–orbit coupling, which narrows the ground state's gap by 0.03 eV. DD-RSH-CAM's share of exact exchange falls from 100% at short range to 14% at long range, which is the inverse of the crystal's electronic permittivity, and is half way between at 0.4 Å.", "As the Fermi level rises through the gap, the defect's charge goes from +2 to +1, then 0. (+2/+1) lies 0.48 eV above the valence-band top and 1.28 eV below the conduction-band bottom. (+1/0) lies 0.56 eV above the valence-band top and 1.21 eV below the conduction-band bottom. No negative state was found to be stable in the gap.", "Counting from the valence-band top, the study from r²SCAN+rVV10's energies, in HSE06's gap of 1.3 eV, has (+2/+1) at 0.24 eV; (+1/0) at 0.26 eV. That puts (+2/+1) 1.06 eV and (+1/0) 1.05 eV below HSE06's conduction-band bottom.", "At a charge of +2, one Sn atom nearby moves 1.1 Å away from the site, and then has 3 Se at 2.51 Å and 1 Ag at 2.94 Å. At a charge of +1, with one unpaired electron and 65% of the atoms' spin on one Sn and two Se, its nearest Sn (at first 2.55 Å away) moves about 0.25 Å inwards, its nearest Mg (at first 2.56 Å away) moves about 0.7 Å outwards, and its 2 nearest Ag (at first 2.63 to 2.65 Å away) move about 0.65 Å outwards. At a charge of 0, its nearest Sn (at first 2.55 Å away) moves about 0.65 Å inwards, its nearest Mg (at first 2.56 Å away) moves about 0.25 Å outwards, and its 2 nearest Ag (at first 2.63 to 2.65 Å away) move about 0.6 Å outwards.", "No run was made at a negative charge, since the search stops where PBEsol shows no level of the defect's own for more electrons, so such a state isn't ruled out.", "The charge +1 is stable by only 0.04 eV, which is within this method's error, so it may not be stable at all."]}, "run_times": {"this_property": ["Our DFT code, r²SCAN DFPT permittivity and Born charges with their ground state (8 atoms, 200 k-points, further k-points of its own for the field's response): 72 s on 16 vCPUs (AMD EPYC).", "Our DFT code, RPA@r²SCAN dielectric matrix at one q-point with its ground state (8 atoms, 4 k-points, 900 empty bands, 150 eV screening cutoff): 25 s on 16 vCPUs (Intel Xeon).", "Our DFT code, DD-RSH-CAM single point (8 atoms, 75 k-points): 78 s on 16 vCPUs (Intel Xeon).", "Our DFT code, r²SCAN single point, 2 runs (8 atoms): 9 s (4×4×4 k-mesh) and 19 s (200 k-points) on 4 vCPUs (AMD EPYC).", "Our DFT code, r²SCAN single point with band energies, 2 runs (8 atoms, 5×5×5 k-mesh): 14 s (bands at 3 k-points) and 29 s (bands at 97 k-points) on 4 vCPUs (AMD EPYC).", "Our DFT code, HSE06 single point (8 atoms, 75 k-points): 37 s on 16 vCPUs (Intel Xeon).", "Our DFT code, r²SCAN single point with band energies (8 atoms, 5×5×5 k-mesh, bands at 4 k-points): 18 s on 4 vCPUs (Intel Xeon).", "Our DFT code, r²SCAN DFPT Γ-point phonons, permittivity and Born charges with their ground state (8 atoms, 200 k-points, further k-points of its own for the field's response): 1.7 min on 16 vCPUs (Intel Xeon).", "pydefect, finite-size charge corrections, 8 runs: 2 s each on 4 vCPUs (AMD EPYC), summing to 16 s.", "Its runs, timed or not, include those on the perfect crystal, and the semilocal search for the defect's structures."]}}